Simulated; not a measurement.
{"formula": "Tl4AgNp3O12", "space_group": "Im-3m", "property": "Bader charges", "method": {"name": "r²SCAN+U (U = 1 eV on Np), with Bader's analysis of the density", "program": "our DFT code", "known_error": "In our tests on over 100 crystals, our DFT code's and VASP's mean charges of an element differed by 0.01 e in the median, and by about 0.3 e at most, in perchlorates, where our DFT code's match a calculation with all the electrons."}, "notes": ["Sites are numbered by element in the order of the structure's list, and are given only where an element's atoms differ by 0.05 e or more.", "A Bader charge is not an oxidation state: in a salt it's usually smaller, and in an alloy it also counts how the atoms share the space.", "Our own script averages the atoms' charges, and gives any maximum of the density on a bond between two like atoms of a non-metal or metalloid to those atoms.", "Electrons between the atoms, as in an electride, count as an atom's unless the density has a maximum there.", "The values leave out spin–orbit coupling.", "The remaining notes are on the crystal's structure and ground state.", "The ground state's moments on neptunium are the spins alone, without the orbital moments that spin–orbit coupling brings. The real moments on neptunium, and their order, may be quite different, or they may vanish.", "r²SCAN+U can choose the wrong magnetic order, or give one to a crystal that really has none."], "caution": "The crystal's structure or ground state is in some doubt; see the notes after the results.", "structure": {"cell": {"a": 8.611}, "sites": [["Tl", "8c", 0.25, 0.25, 0.25], ["Ag", "2a", 0, 0, 0], ["Np", "6b", 0, 0.5, 0.5], ["O", "12d", 0.25, 0, 0.5], ["O", "12e", 0.2782, 0, 0]], "relaxed_in": "r²SCAN+U (U = 1 eV on Np)", "starting_structure": "a calculated one from the Alexandria database"}, "values": {"mean_charges_e": {"Tl": 0.79, "Ag": 0.96, "Np": 2.83, "O": -1.05}, "charges_of_unlike_sites_e": {"O1": -1.11, "O2": -0.99}, "mean_basin_volumes_Å3": {"Tl": 25.1, "Ag": 16.6, "Np": 13.7, "O": 13.4}}, "ground_state": {"method": "r²SCAN+U", "program": "our DFT code", "energy_above_hull_meV_per_atom": 48, "magnetic_order": "antiferromagnetic"}, "notes_on_the_results": {"notes": ["The remaining notes are on the crystal's structure and ground state.", "The ground state's Fermi level lies about 0.2 eV below a gap of about 1.7 eV, with 2 holes between them for every 40 atoms. A functional without exact exchange, or a high symmetry, can spread out a carrier that the real crystal traps.", "The crystal comes out as a metal with its U, which suits insulators: a U favours moments, and an order of charges or orbitals that would open a gap can be missed."]}, "run_times": {"this_property": ["Our DFT code, r²SCAN+U single point with Bader charges (40 atoms, 128 k-points, spin-polarised): 56 s on 16 vCPUs (Intel Xeon)."]}}